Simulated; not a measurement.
{"formula": "LaMn4Sb12", "space_group": "Im-3", "property": "Bader charges", "method": {"name": "r²SCAN, with Bader's analysis of the density", "program": "our DFT code", "known_error": "In our tests on over 100 crystals, our DFT code's and VASP's mean charges of an element differed by 0.01 e in the median, and by about 0.3 e at most, in perchlorates, where our DFT code's match a calculation with all the electrons."}, "notes": ["A Bader charge is not an oxidation state: in a salt it's usually smaller, and in an alloy it also counts how the atoms share the space.", "Our own script averages the atoms' charges, and gives any maximum of the density on a bond between two like atoms of a non-metal or metalloid to those atoms.", "Electrons between the atoms, as in an electride, count as an atom's unless the density has a maximum there.", "The values leave out spin–orbit coupling.", "The remaining notes are on the crystal's structure and ground state.", "r²SCAN can give a metal moments that are too large, or that the real one lacks, and can choose the wrong order."], "caution": "The crystal's structure or ground state is in some doubt; see the notes after the results.", "structure": {"cell": {"a": 9.571}, "sites": [["La", "2a", 0, 0, 0], ["Mn", "8c", 0.25, 0.25, 0.25], ["Sb", "24g", 0, 0.1505, 0.3384]], "relaxed_in": "r²SCAN", "starting_structure": "a calculated one from the Alexandria database"}, "values": {"mean_charges_e": {"La": 1.49, "Mn": 0.55, "Sb": -0.31}, "mean_basin_volumes_Å3": {"La": 24.6, "Mn": 13.7, "Sb": 29.9}}, "ground_state": {"method": "r²SCAN", "program": "our DFT code", "energy_above_hull_meV_per_atom": 86, "magnetic_order": "antiferromagnetic"}, "notes_on_the_results": {"notes": ["The remaining notes are on the crystal's structure and ground state.", "In its magnetic order, a distortion strains the crystal by up to 0.3% and shifts atoms by up to 0.02 Å, which is averaged out in the structure that is given."]}, "run_times": {"this_property": ["Our DFT code, r²SCAN single point with Bader charges (34 atoms, 108 k-points, spin-polarised): 81 s on 16 vCPUs (AMD EPYC)."]}}